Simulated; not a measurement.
{"formula": "La8RuAg2C", "space_group": "P-1", "property": "magnetic ground state among collinear orders", "method": {"name": "r²SCAN", "program": "dft", "known_error": "On metals with no moment on V to Ni or in an f shell in our tests, it told rightly whether a magnet has a net moment or is an antiferromagnet in 4 of 7, gave moments to 7 of 18 that have no magnetic order, and made weak magnets' moments several times too large. Its competing phases and elements may have used any of our builds. Put on one zero, their energies agreed within 0.13 meV per atom in nine of ten, but about one magnetic run in fifty ended in another state."}, "notes": ["The moments are spins alone, and a site's is that within a sphere whose radius is about 0.4 of its atom's shortest bond.", "A label such as La1 counts that element's sites, in the structure's order.", "r²SCAN can give a metal moments that are too large, or that the real one lacks, and can choose the wrong order."], "caution": "Some of these results are doubtful; see the notes after them.", "values": {"magnetic_order": "ferromagnetic", "kind_of_order_is_decided_in_this_method": false, "net_moment_μB_per_formula_unit": 0.92, "magnetisation_T": 0.029, "site_moments_μB": {"La1": 0.07, "La2": 0.11, "Ru": -0.04}, "spin_polarisation_at_fermi_level_percent": -4, "list_of_orders": [{"order": "parallel spins", "energy_meV_per_magnetic_atom": 0}, {"order": "no moments", "energy_meV_per_magnetic_atom": 27}]}, "structure": {"cell": {"a": 6.918, "b": 7.432, "c": 7.843, "alpha": 105.42, "beta": 106.38, "gamma": 92.46}, "sites": [["La", "2i", 0.1748, 0.6926, 0.4704], ["La", "2i", 0.1809, 0.6624, 0.9575], ["La", "2i", 0.253, 0.1491, 0.8375], ["La", "2i", 0.2523, 0.1518, 0.3603], ["Ru", "1a", 0, 0, 0], ["Ag", "2i", 0.4994, 0.4999, 0.259], ["C", "1b", 0, 0, 0.5]], "relaxed_in": "r²SCAN", "starting_structure": "a calculated one from the Alexandria database"}, "ground_state": {"method": "r²SCAN", "program": "dft", "energy_above_hull_meV_per_atom": 53}, "notes_on_the_results": {"notes": ["A rougher run with slight opposed spins ended close enough in energy to parallel spins that those may not be the lowest, so the kind of order isn't decided.", "By their coarse meshes of k-points, the list's energies can be several meV off.", "The polarisation is averaged over about 0.1 eV, and is negative since it favours the minority spin.", "This is the lowest state found from ten collinear starts. The list's distances and energies, per magnetic atom, are from rougher runs with fewer k-points, on the structure relaxed from parallel spins. With the two compared states relaxed and with the full k-points, the best other state lies 23 meV per magnetic atom higher. One rougher run, whose opposed spins are slight within the atomic spheres, ended 7.4 meV per magnetic atom above parallel spins, and isn't counted among the other states. So parallel spins may lead by less or not at all. The atoms that count as magnetic here are half of the La."]}}